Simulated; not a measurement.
{"formula": "Zn2SnSe4", "space_group": "I-4", "property": "point defect", "of": {"defect": "Mn on Sn's site"}, "method": {"name": "r²SCAN+rVV10 supercell at one k-point, searched from several starting structures in PBEsol, corrected for its size, and set against HSE06's band edges", "program": "VASP 6.6.1, with our DFT code for the band edges and the permittivity, and pydefect 0.10.1 for the correction", "known_error": "Twenty-nine levels of Ti to Cu, nearly all in tetrahedral semiconductors, were 0.2 eV from measured ones on average, but both in gaps of over 3.5 eV were 0.8 too high; formation energies were 0.5 eV off for Schottky and Frenkel pairs, nearly all in halides, and a like calculation of neutral oxygen vacancies was 0.8 eV off."}, "notes": ["Charges from +3 to −3 were calculated, in a supercell of 56 atoms whose images lie 11.2 Å apart. There, at one mean-value k-point, away from Γ, VASP relaxed 40 defect structures with PBEsol, and then, with r²SCAN+rVV10, the best at each charge that the defect held. A relaxation stops, often at its first step in the second functional, once it is predicted to gain under 4 meV more in the first or 8 meV in the second, and that gain is counted. One that runs out of steps may have up to 50 meV left. The size correction (after Kumagai and Oba) uses a static permittivity of 10.3 to 10.5 by axis.", "Where Mn has a partly filled d or f shell, its levels are less sure, since r²SCAN misplaces such a shell.", "The remaining notes are on the crystal's structure and ground state.", "The gap in r²SCAN+rVV10 is typically 20 to 30% too narrow, by our tests.", "With spin–orbit coupling a gap in r²SCAN+rVV10 is usually too narrow, so it needn't be nearer the real one than the gap without."], "caution": "Some of these results are doubtful; see the notes after them.", "values": {"host_band_gap_eV": 1.77, "stable_charges": [1, 0, -1, -2], "transition_levels": [{"charges": "+1/0", "above_valence_band_eV": 0.27, "below_conduction_band_eV": 1.5}, {"charges": "0/-1", "above_valence_band_eV": 0.77, "below_conduction_band_eV": 1.0}, {"charges": "-1/-2", "above_valence_band_eV": 1.25, "below_conduction_band_eV": 0.52}], "formation_energy_with_fermi_level_at_valence_band_top_eV": {"+2": 1.74, "+1": 1.21, "0": 1.48, "-1": 2.25, "-2": 3.5}, "formation_energy_with_fermi_level_in_mid_gap_eV": 1.37, "growth_for_these_energies": {"favours_the_defect": "most", "chemical_potentials_from_elements_at_0_K_eV": {"Mn": -2.06, "Sn": -1.33}, "in_equilibrium_with": ["the phases into which the crystal would decompose, in its place", "solid SnSe₂ from the Materials Project", "solid MnSe₂ (structure by analogy)"]}, "unpaired_electrons": {"+1": 2, "0": 3, "-1": 4, "-2": 5}, "capture_of_a_carrier": {"charge_before": 0, "captures": "electron", "zero_phonon_line_eV": 1.0, "relaxation_energy_eV": 0.24, "mean_phonon_energy_meV": 19, "huang_rhys_factor": null, "classical_barrier_to_nonradiative_capture_eV": null, "emission_peak_if_radiative_eV": 0.76, "emission_width_at_300_K_eV": 0.27}}, "structure": {"cell": {"a": 5.586, "c": 11.244}, "sites": [["Zn", "2a", 0, 0, 0], ["Zn", "2c", 0, 0.5, 0.25], ["Sn", "2b", 0, 0, 0.5], ["Se", "8g", 0.2277, 0.2586, 0.8634]], "relaxed_in": "r²SCAN+rVV10", "starting_structure": "a calculated one from the Alexandria database"}, "ground_state": {"method": "r²SCAN+rVV10", "program": "our DFT code", "energy_above_hull_meV_per_atom": 27, "magnetic_order": "none"}, "notes_on_the_results": {"notes": ["Aligned by the mean electrostatic potential, HSE06's valence-band top lies 0.29 eV below r²SCAN+rVV10's, and its conduction-band bottom 0.23 eV above r²SCAN+rVV10's, whose gap is 1.25 eV with the supercell's settings. These values leave out spin–orbit coupling, which narrows the ground state's gap by 0.11 eV. Unless it is said below, a deep level stays put while those edges move, so its depth changes by that edge's shift.", "At a charge of +1, with two unpaired electrons and 75% of the atoms' spin on one Mn, it has 4 Se at 2.33 Å, where Sn had 4 Se at 2.55 Å. At a charge of 0, with three unpaired electrons and 83% of the atoms' spin on one Mn, it has 4 Se at 2.40 Å, where Sn had 4 Se at 2.55 Å. At a charge of −1, with four unpaired electrons and 92% of the atoms' spin on one Mn, it has 4 Se at 2.44 Å, where Sn had 4 Se at 2.55 Å. At a charge of −2, with five unpaired electrons and 96% of the atoms' spin on one Mn, it has 4 Se at 2.51 Å, where Sn had 4 Se at 2.55 Å.", "These energies put the crystal 27 meV per atom above its competing phases of other formulas, which is within the functional's error, so it is taken as level with them, which narrows the chemical potentials' range or fixes them.", "At a charge of 0 the defect can capture an electron from the conduction-band bottom, which frees 1.00 eV. The atoms then move, by 3.2 amu^½ Å in mass-weighted distance, and give 0.24 eV to phonons, so the emission peaks at 0.76 eV. Of that relaxation, 0.07 eV is the correction for the cell's size, mostly for the ions' polarisation beyond it. The motion and its forces are only those within the cell. By the forces that set off that motion, the phonons' mean energy is 19 meV. That makes the band 0.16 eV wide at half its height in the cold, and 0.27 eV at 300 K. The classical barrier to capture and the Huang–Rhys factor are too sensitive to the small forces that were left on the initial structure to be given. Any error in HSE06's gap passes into these energies. Stiff modes rule the phonons' mean energy, so a Huang–Rhys factor made from it would be a lower bound. This isn't the light of a transition within Mn's own d or f shells, which wasn't calculated. In our tests in GaN, this method's emission peaks were 0.15 to 0.9 eV too low.", "With the Fermi level at the valence-band top, the formation energy is 2.83 eV at a charge of +3. By these runs that charge is never stable, and in a larger cell the defect may not keep it.", "Elemental Mn is taken as antiferromagnetic, body-centred cubic δ-Mn. That came out below α-Mn, the real form at room temperature, in the collinear magnetic orders that we calculated. With the Fermi level less than 0.02 eV below the conduction-band bottom its energy is below zero, so it would form until it had pushed the Fermi level back.", "At a charge of +2, where it isn't stable, the last carriers may be the band's own, which only so small a cell holds near the defect. The level (+1/0) lies inside r²SCAN's own valence band, and would leave the gap if it moved with that edge to HSE06's. Only the nearest neighbours are listed, so longer bonds may be left out.", "Another form of this crystal is 2 meV per atom lower, so this one may be unstable to a distortion that this supercell can't hold."]}, "run_times": {"this_property": ["Our DFT code, r²SCAN single point, 2 runs (7 atoms): 6 s (4×4×4 k-mesh) and 11 s (245 k-points) on 4 vCPUs (AMD EPYC).", "Our DFT code, r²SCAN single point with band energies, 3 runs (7 atoms): from 7 s (4×4×4 k-mesh, bands at 3 k-points) to 11 s (4×4×4 k-mesh, bands at 49 k-points) on 4 vCPUs (AMD EPYC), summing to 26 s.", "Our DFT code, HSE06 single point with band energies (7 atoms, 5×5×5 k-mesh, bands at 2 k-points): 86 s on 16 vCPUs (AMD EPYC).", "Our DFT code, r²SCAN DFPT Γ-point phonons, permittivity and Born charges with their ground state (7 atoms, 128 k-points, further k-points of its own for the field's response): 49 s on 16 vCPUs (AMD EPYC).", "pydefect, finite-size charge corrections, 45 runs: 2 to 4 s each on 4 vCPUs (AMD EPYC), summing to 1.8 min.", "Its runs, timed or not, include those on the perfect crystal, and any on an element, but not those behind its hull of competing phases."]}}